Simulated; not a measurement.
{"formula": "Sr2InTaO6", "space_group": "P2_1/c", "property": "point defect", "of": {"defect": "La on Sr's site"}, "method": {"name": "HSE06 supercell at one k-point, with the atoms held where r²SCAN left them after a search in PBEsol, and corrected for its size", "program": "VASP 6.6.1, with our DFT code for the band gap and the permittivities, and pydefect 0.10.1 for the correction"}, "notes": ["Charges from +1 to −1 were calculated, in a supercell of 80 atoms whose images lie 11.5 Å apart. There, at one mean-value k-point, away from Γ, VASP relaxed eleven defect structures with PBEsol, and then, with r²SCAN, the best at each charge that the defect held. A relaxation stops, often at its first step in the second functional, once it is predicted to gain under 4 meV more in the first or 8 meV in the second, and that gain is counted. One that runs out of steps may have up to 50 meV left. The size correction (after Kumagai and Oba) uses a static permittivity of 20 to 23 by axis.", "Where La has a partly filled d or f shell, its levels are less sure, since its structures and spins come from semilocal functionals, and a hybrid too can misplace such a shell.", "This La has its usual valence at a charge of +1, so at −1 the last electrons may be trapped on the host's atoms beside it. Only the nearest neighbours are listed, so longer bonds may be left out.", "In such a compound of Ta, HSE06's gap may be too wide as well as too narrow, and the levels' depths err with it.", "The remaining notes are on the crystal's structure and ground state.", "In a wide-gap oxide of Ti, V, Nb, Ta, Mo or W, the gap in r²SCAN is typically 0 to 15% below the measured edge of absorption, by our tests."], "caution": "Some of these results are doubtful; see the notes after them.", "values": {"host_band_gap_eV": 5.84, "stable_charges": null, "transition_levels": [{"charges": "+1/-1", "above_valence_band_eV": null, "below_conduction_band_eV": null}]}, "structure": {"cell": {"a": 5.735, "b": 5.766, "c": 9.933, "beta": 125.19}, "sites": [["Sr", "4e", 0.2555, 0.0292, 0.7496], ["In", "2a", 0, 0, 0], ["Ta", "2d", 0.5, 0, 0.5], ["O", "4e", 0.1913, 0.0158, 0.2606], ["O", "4e", 0.2623, 0.7064, 0.0352], ["O", "4e", 0.3327, 0.2264, 0.0375]], "relaxed_in": "r²SCAN", "starting_structure": "a measured one from the Crystallography Open Database"}, "ground_state": {"method": "r²SCAN", "program": "our DFT code", "energy_above_hull_meV_per_atom": 0, "magnetic_order": "none"}, "notes_on_the_results": {"notes": ["VASP then ran HSE06 on three of the defect's structures and on the perfect cell, with the atoms held. Those are the states that were stable in r²SCAN or might become so, with any other spin that lay lowest in PBEsol but that neither of the two could hold, and the hybrid hasn't tested any other charge. The valence-band top is the perfect cell's highest level, moved by r²SCAN's step from its k-point to the true top, and the gap of 5.8 eV is HSE06's by our DFT code. These values leave out spin–orbit coupling, which narrows the ground state's gap by 0.03 eV.", "As the Fermi level rises through the gap, the defect's charge seems to go from +1 to −1. (+1/−1) isn't settled: at a charge of 0, the study in r²SCAN, with self-interaction taken out, traps its electron, and the hybrid binds it less than that study does, and by under 0.6 eV if at all, on a structure from that study. Whatever that state's energy, the charges +1 and −1 cross 5.23 eV above the valence-band top and 0.62 eV below the conduction-band bottom, so the donor level is at least that deep. The charge of −1 may not be stable at all, since the state at a charge of 0 may lie lower.", "Counting from the valence-band top, the study from r²SCAN's energies, in the same gap, has (+1/0) at 4.98 eV; (0/−1) unsettled at 5.55 eV. That study's energy at a charge of 0 isn't plain r²SCAN's, whose self-interaction tends to spread a carrier. The trapped electron's energy is taken from its orbital, as calculated in the same structure without that carrier.", "At a charge of +1, it has 8 O at 2.44 to 2.81 Å, where Sr had 8 O at 2.52 to 2.86 Å. At a charge of −1, it has 8 O at 2.33 to 2.88 Å, where Sr had 8 O at 2.52 to 2.86 Å.", "With self-interaction taken out, the study in r²SCAN traps an electron 0.87 eV from the conduction-band bottom, at a charge of 0. Methods can differ by half an eV or more on such a carrier, even on one structure.", "These further numbers aren't settled. A state at a charge of 0 isn't counted, since a carrier is bound less than in r²SCAN with its self-interaction taken out. If it is counted, then by HSE06's own states, at +1, 0 and −1, the metastable (+1/0) lies 0.41 eV below the conduction-band bottom."], "on_the_method": {"known_error": "Twenty donors' levels were 0.13 eV from measured ones on average, but the eight deeper than 0.1 eV were 0.3 off and the worst 1.2."}}, "run_times": {"this_property": ["Our DFT code, r²SCAN single point (20 atoms, 36 k-points): 16 s on 4 vCPUs (Intel Xeon).", "Our DFT code, HSE06 single point with band energies (20 atoms, 24 k-points, bands at 6 k-points): 62 s on 16 vCPUs (AMD EPYC).", "Our DFT code, r²SCAN single point with band energies (20 atoms, 64 k-points, bands at 4 k-points): 21 s on 4 vCPUs (Intel Xeon).", "Our DFT code, r²SCAN DFPT Γ-point phonons, permittivity and Born charges with their ground state (20 atoms, 36 k-points, further k-points of its own for the field's response): 56 s on 16 vCPUs (AMD EPYC).", "pydefect, finite-size charge corrections, 20 runs: 2 to 3 s each on 4 vCPUs, summing to 45 s.", "Its runs, timed or not, include those on the perfect crystal, and the semilocal search for the defect's structures."]}}